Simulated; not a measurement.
{"series": "Co(CO)3(NO)* → Co(CO)3* + NO* on CoSi₂(111)", "what_changes": "the layer that covers the face", "about": "These values are gathered from the members' own records, and the series may have further members that aren't given here. A pair of members is compared in the methods that have both. The methods disagree on it if two put it in opposite orders, each by more than any stated margin, and it's otherwise too close to tell if one is within that margin. Signs are counted likewise. A percentage is null where the mean size is within the margin. Agreement between methods doesn't show that they're right.", "quantities": [{"quantity": "the top above the free molecule, in eV", "methods_and_checks": ["Plane-wave PAW DFT. rev-vdW-DF2 made the structures and vibrations, from starts that learned potentials proposed, and r²SCAN+rVV10, optB88-vdW and RPBE are single points on those structures. optB88-vdW is close kin to rev-vdW-DF2, so their agreement shows little. RPBE has no dispersion, so it binds large fragments too weakly, to the slab and to each other. A star marks what is adsorbed. Energies are electronic, with no zero-point energy unless they say so. PET-MAD ran with D3 dispersion. A covered cell keeps its whole layer, and no barrier to getting through that is counted. Against 15 barriers of small molecules on Ru, Rh, Ir and NiAl, derived from measurements (three are those of functionals that match molecular beams, one of them RPBE), the mean absolute error was 0.41 eV (46% of the mean size) in rev-vdW-DF2, 0.50 (55%) in r²SCAN+rVV10, 0.35 (39%) in optB88-vdW and 0.16 (18%) in RPBE. On average rev-vdW-DF2 put the 7 from the gas 0.56 eV (77%) too low, the 5 splittings on the surface 0.29 eV (31%) too low and the 3 recombinations 0.28 eV (22%) too high. In rev-vdW-DF2, 29 differences between them of over 0.2 eV (0.87 on average) were 58% off, and 86% had the right sign. So rev-vdW-DF2 missed our pass mark (0.2 eV and 25%, with differences under 50% off and 85% right in sign). RPBE met it. Trends between faces are barely tested. No measured case had a halogen, a precursor or a large ligand, or was on Mo or a silicide. That check is of clean faces. Among spectators only two values were checked, water's binding among O on Ru and CO's barrier to burning among O on Rh (with 0.44 of a layer, against the measured 0.5), and the mean absolute error was 0.18 eV (20% of the mean size) in rev-vdW-DF2, 0.33 (37%) in r²SCAN+rVV10, 0.18 (21%) in optB88-vdW and 0.27 (30%) in RPBE. These are too few for a pass."], "members": [{"member": "Co*, 3 in the cell, or 2.7 a nm²", "note": "On the lowest proposed path DFT found no saddle, and its start relaxed straight to the products. Its own record lists doubts.", "r²SCAN+rVV10": -2.53, "optB88-vdW": -2.59, "RPBE": -1.4}, {"member": "N(CH3)2*, 3 in the cell, or 2.7 a nm²", "note": "The reactants are still whole on both sides of this saddle, so it only changes how they're bound. Its own record lists doubts.", "rev-vdW-DF2": -0.33, "r²SCAN+rVV10": -0.43, "optB88-vdW": -0.6, "RPBE": 1.44}, {"member": "O*, 3 in the cell, or 2.7 a nm²", "note": "The reactants are still whole on both sides of this saddle, so it only changes how they're bound. Its own record lists doubts.", "r²SCAN+rVV10": 0.05, "optB88-vdW": 0.06, "RPBE": 1.31}, {"member": "CH3*, 6 in the cell, or 5.4 a nm²", "note": "Its own record lists doubts.", "rev-vdW-DF2": -0.62, "r²SCAN+rVV10": -0.82, "optB88-vdW": -0.73, "RPBE": 1.12}, {"member": "Co*, 6 in the cell, or 5.4 a nm²", "note": "Its own record lists doubts.", "rev-vdW-DF2": -2.04, "r²SCAN+rVV10": -2.3, "optB88-vdW": -2.05, "RPBE": -0.7}, {"member": "I*, 6 in the cell, or 5.4 a nm²", "note": "On the lowest proposed path DFT couldn't converge this step's saddle, so the barrier is only an estimate, which may be too high or too low. Its own record lists doubts.", "rev-vdW-DF2": 0.91, "r²SCAN+rVV10": 0.69, "optB88-vdW": 0.82, "RPBE": 2.81}, {"member": "N*, 6 in the cell, or 5.4 a nm²", "note": "Its own record lists doubts. ", "rev-vdW-DF2": -0.98, "r²SCAN+rVV10": -1.42, "optB88-vdW": -1.11, "RPBE": 0.86}, {"member": "Cl*, 9 in the cell, or 8.1 a nm²", "note": "On the lowest proposed path DFT couldn't converge this step's saddle, so the barrier is only an estimate, which may be too high or too low. Its own record lists doubts.", "rev-vdW-DF2": 2.2, "r²SCAN+rVV10": 2.0, "optB88-vdW": 1.98, "RPBE": 2.98}, {"member": "H*, 9 in the cell, or 8.1 a nm²", "note": "Its own record lists doubts. ", "rev-vdW-DF2": -0.07, "r²SCAN+rVV10": -0.31, "optB88-vdW": -0.19, "RPBE": 1.43}, {"member": "Si*, 18 in the cell, or 16.1 a nm²", "note": "Its own record lists doubts.", "rev-vdW-DF2": 0.22, "r²SCAN+rVV10": 0.0, "optB88-vdW": 0.09, "RPBE": 1.47}]}]}